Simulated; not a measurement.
{"formula": "K3WO(SH)S3", "space_group": "Pmn2_1", "property": "orbital make-up of the electronic states", "method": {"name": "r²SCAN+rVV10, with Löwdin's projections of the states", "program": "our DFT code", "known_error": "In our tests on 61 crystals, our DFT code and VASP agreed within 0.05 eV on a centre and 1 point on a share nine times in ten, but another choice of orbitals often changes a share by 10 to 60% of itself, and typically moves a centre by 0.1 eV, or by 0.3 for an early metal's d and 0.7 for a metal's p."}, "notes": ["Our DFT code projects the states on free atoms' orbitals, made orthogonal by Löwdin's method, and our own script averages over energy, so counts and shares are approximate.", "A shell's centre is the mean energy of the middle 80% of its filled states, over all its element's atoms, and its marks are the means around their 10% and 90% points. Its count includes its share of the bonds, so a formally empty shell has one too.", "Energies are from the valence-band top, and states are counted down to −12 eV, or −17 for K 3p. A shell may have gaps between its marks, so its centre is a mean and needn't be a level. Weight in a distant band can pull a mark far out, and the centre too.", "The shares of the highest filled and the lowest empty state are means over any states that are degenerate with them. Those within 0.3 eV can differ, since a flatter band nearby can outweigh that state.", "The rest of the states lies in shells that aren't named, such as most elements' outer s, or in no orbital, as between the atoms. Most metals' empty p shells aren't projected on, so their neighbours' counts and shares take in part of that weight.", "These states are calculated without spin–orbit coupling, which would split W 5d.", "The remaining notes are on the crystal's structure and ground state.", "The gap in r²SCAN+rVV10 is typically 20 to 30% too narrow, by our tests."], "caution": "Some of these results are doubtful; see the notes after them.", "values": {"filled_shells": {"K 3p": {"electrons_per_atom": 6.0, "centre_eV": -12.39, "lower_mark_eV": -12.6, "upper_mark_eV": -12.0}, "W 5d": {"electrons_per_atom": 4.1, "centre_eV": -3.51, "lower_mark_eV": -7.3, "upper_mark_eV": -2.3}, "O 2p": {"electrons_per_atom": 4.7, "centre_eV": -3.58, "lower_mark_eV": -4.4, "upper_mark_eV": -1.3}, "H 1s": {"electrons_per_atom": 0.8, "centre_eV": -6.43, "lower_mark_eV": -11.4, "upper_mark_eV": -3.6}, "S 3p": {"electrons_per_atom": 4.8, "centre_eV": -1.47, "lower_mark_eV": -3.5, "upper_mark_eV": -0.2}}, "shares_within_0.3_eV_of_the_valence_band_top_percent": {"S 3p": 94, "O 2p": 1, "W 5d": 1, "the rest": 4}, "shares_within_0.3_eV_of_the_conduction_band_bottom_percent": {"W 5d": 52, "S 3p": 32, "O 2p": 5, "the rest": 11}, "shares_of_the_highest_filled_state_percent": {"S 3p": 95, "O 2p": 2, "W 5d": 1, "the rest": 2}, "shares_of_the_lowest_empty_state_percent": {"W 5d": 53, "S 3p": 30, "O 2p": 3, "the rest": 13}}, "structure": {"cell": {"a": 9.514, "b": 6.338, "c": 8.037}, "sites": [["K", "2a", 0, -0.0006, 0], ["K", "4b", 0.2285, 0.6079, 0.2557], ["W", "2a", 0, 0.9968, 0.51], ["O", "2a", 0, 0.8681, 0.3176], ["H", "2a", 0, 0.5911, 0.8243], ["S", "2a", 0, 0.3424, 0.4767], ["S", "2a", 0, 0.4964, 0.9744], ["S", "4b", 0.1888, 0.8999, 0.6507]], "relaxed_in": "r²SCAN+rVV10", "starting_structure": "a calculated one from the Materials Project"}, "ground_state": {"method": "r²SCAN+rVV10", "program": "our DFT code", "energy_above_hull_meV_per_atom": 0, "magnetic_order": "none"}, "notes_on_the_results": {"notes": ["What a shell has below the lowest energy that is counted, as in the 2s bands of N, O and F, is left out, so its count can be short. That limit may run through a band here, so the marks and centres of H 1s may depend on it.", "The highest energy at which K 3p holds most of the states is −12.24 eV, and the next band begins 0.20 eV above that."]}, "run_times": {"this_property": ["Our DFT code, r²SCAN+rVV10 single point with density of states (20 atoms, 36 k-points, 378-point k-mesh for the density of states): 68 s on 16 vCPUs (AMD EPYC)."]}}